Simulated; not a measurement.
{"formula": "Nb2CSe", "space_group": "P6_3/mmc", "property": "relaxed structure and formation energy", "method": {"name": "r²SCAN", "program": "dft", "known_error": "On compounds other than oxides and halides in our tests, it missed measured formation enthalpies by 0.06 eV per atom and volumes by 1.6% on average. Its competing phases and elements may have used any of our builds. Put on one zero, their energies agreed within 0.13 meV per atom in nine of ten, but about one magnetic run in fifty ended in another state."}, "notes": ["A learned potential took the relaxation's first steps, and DFT finished it. No distortion of lower symmetry was looked for, except any that an order of spins or orbitals brings, so the crystal may be unstable against one.", "The hull is built from a list of measured and predicted phases of these elements, in the same method. Most of those were relaxed by a learned potential and then loosely by DFT, which in a few left the potential's cell as it was.", "In our tests the cohesive energies of 22 transition metals missed by 0.4 eV per atom on average, and a compound carries its elements' errors in proportion.", "The states at the Fermi level are averaged over about 0.1 eV.", "The formation energy is relative to bcc Nb, graphite and trigonal Se.", "Our list of phases has no other structure of this formula, so none was compared."], "structure": {"cell": {"a": 3.42, "c": 11.796}, "sites": [["Nb", "4f", "1/3", "2/3", 0.586], ["C", "2a", 0, 0, 0], ["Se", "2c", "1/3", "2/3", 0.25]], "relaxed_in": "r²SCAN", "before_relaxation": {"source": "a calculated one from the Alexandria database", "space_group": "P6_3/mmc", "cell": {"a": 3.383, "c": 12.102}, "sites": [["Nb", "4f", "1/3", "2/3", 0.5892], ["C", "2a", 0, 0, 0], ["Se", "2c", "1/3", "2/3", 0.25]]}}, "values": {"formation_energy_eV_per_atom": -0.778, "energy_above_hull_meV_per_atom": 62, "cohesive_energy_eV_per_atom": 6.53, "band_gap_eV": 0.0, "states_at_fermi_level_per_eV_per_atom": 0.44, "unenhanced_sommerfeld_coefficient_mJ_per_K2_per_mol_of_atoms": 1.04, "density_g_per_cm3": 7.69, "volume_Å3_per_atom": 14.94, "magnetic_order": "none", "dimensions_of_bonding": 3, "is_polar": false, "nearest_neighbours_Å": {"Nb–C": 2.22, "Nb–Se": 2.76}, "neighbours": {"Nb": "3 C at 2.22 Å, 3 Se at 2.76 Å and 9 Nb (3 at 2.83 and 6 at 3.42 Å) [NbC₃Se₃ octahedron, angles 76 to 101°]", "C": "6 Nb at 2.22 Å", "Se": "6 Nb at 2.76 Å"}, "lowest_mixture_of_other_formulas": [{"formula": "Nb6C5", "space_group": "P3_112", "share_of_atoms": 0.516, "formation_energy_eV_per_atom": -0.702, "structure_is_by_analogy": true}, {"formula": "Nb3Se4", "space_group": "P6_3/m", "share_of_atoms": 0.438, "formation_energy_eV_per_atom": -1.028, "structure_is_from": "the Materials Project"}, {"formula": "Nb2C", "space_group": "Pnma", "share_of_atoms": 0.047, "formation_energy_eV_per_atom": -0.591, "structure_is_from": "the Materials Project"}], "energy_above_that_mixture_meV_per_atom": 62}, "notes_on_the_results": {"notes": ["Through its 3 C and 3 Se, Nb shares a face with 1 Nb, edges with 9 Nb, and corners with 9 Nb (Nb–C/Se–Nb 138 to 180°).", "No lower state came from starting with parallel spins. The first, coarse run had moments, which died in the relaxation."]}, "run_times": {"relaxation_and_ground_state": ["The learned potential PET-MAD, first guess at the structure, which DFT may not use (8 atoms): 15 s on 4 vCPUs (AMD EPYC).", "r²SCAN single point, 5 runs (8 atoms): from 10 s (300 k-points, light settings) to 16 s (98 k-points, spin-polarised) on 4 vCPUs (Intel Xeon), summing to 67 s.", "r²SCAN relaxation, 2 runs (8 atoms, 484 k-points, spin-polarised, 11 steps): 16 to 23 s each on 16 vCPUs (Intel Xeon).", "r²SCAN single point with band energies (8 atoms, 576 k-points, bands at 180 k-points): 19 s on 4 vCPUs (Intel Xeon).", "Together these used 17 vCPU-minutes."]}}